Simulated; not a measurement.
{"formula": "Pt5ZnAs", "space_group": "P4/mmm", "property": "surface energy and work function", "of": {"face": "(0 0 1)", "termination": "half a plane of As, with 2 Pt at 1.60 Å beneath it as cut"}, "method": {"name": "r²SCAN on a slab", "program": "dft", "known_error": "In our r²SCAN tests, work functions were 0.2 eV too low on average and up to 0.7 (37 faces of 16 crystals), and five elements' mean surface energies within 21% of measurement; compounds' are untested."}, "notes": ["The surface stress is rough: in our test on one face of a metal, it went from 0.8 to 1.9 N/m with the mesh and the thickness.", "The cut leaves half of one plane on each side, and a face that ends in a whole plane can have very different values.", "The cut breaks 26.0 Pt–As (2.53 Å) and 13.0 Pt–Pt (3.19 Å) bonds per nm², for the two new faces together.", "The slab is bare and stoichiometric. A learned potential (PET-OMat) chose its cut and starting positions, from which r²SCAN relaxed it. A reconstruction may have been missed, and no other thickness was tried.", "The values leave out spin–orbit coupling."], "structure": {"cell": {"a": 3.922, "c": 7.13}, "sites": [["Pt", "1a", 0, 0, 0], ["Pt", "4i", 0, 0.5, 0.2761], ["Zn", "1c", 0.5, 0.5, 0], ["As", "1b", 0, 0, 0.5]], "relaxed_in": "r²SCAN", "starting_structure": "a calculated one from the Materials Project", "slab": {"atoms": 28, "thickness_A": 14.3, "surface_cell": {"a": 5.55, "b": 5.55, "gamma": 90.0}}}, "values": {"surface_energy_J_per_m2": 1.16, "work_function_eV": 5.26, "tensile_surface_stress_averaged_over_directions_N_per_m": 2.0, "outer_atoms_move_out_from_slab_middle_A": {"As": -0.24}}, "ground_state": {"method": "r²SCAN", "program": "dft", "energy_above_hull_meV_per_atom": 0, "magnetic_order": "none"}, "run_times": {"this_property": ["The learned potential PET-OMat, first guess at the structure, which DFT may not use (7 atoms): 9 s on 4 vCPUs (AMD EPYC).", "The learned potential PET-OMat, screening and relaxations of candidate slabs, 3 runs (at most 112 atoms): from 46 s (1 face) to 2.8 min (13 faces) on 16 vCPUs, summing to 4.7 min.", "r²SCAN relaxation in a fixed cell, 5 runs (cell with vacuum): from 26 s (28 atoms, 49 k-points, 5 steps) to 3.0 min (56 atoms, 30 k-points, 7 steps) on 16 vCPUs, summing to 10 min.", "r²SCAN single point, 8 runs: from 18 s (14 atoms, 10×10×10 k-mesh) to 2.0 min (56 atoms, 56 k-points, cell with vacuum) on 16 vCPUs (AMD EPYC), summing to 8.0 min.", "r²SCAN single point, 2 runs (7 atoms): 28 s (1,904 k-points) and 39 s (1,862 k-points) on 4 vCPUs (AMD EPYC).", "Together these used 6.2 vCPU-hours.", "These runs were for 5 cuts of its faces together."]}}